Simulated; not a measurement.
{"formula": "In2Te3", "space_group": "R-3m", "property": "barrier to an atom's migration", "of": {"atom": "Te", "mechanism": "interstitial", "path": "the easiest"}, "method": {"name": "a search for hops in the learned potential PET-MAD, which gave no path to be calculated in r²SCAN+rVV10", "program": "UPET 0.3.1 and ASE 3.30", "known_error": "For self-interstitials in our tests, plain r²SCAN was within 0.06 eV of the measured barrier in four pure metals, and 0.8 eV above it in platinum."}, "notes": ["Within one search, any second potential only recalculates the energies, with no atom moved, and its figures aren't given here.", "The values leave out spin–orbit coupling.", "The remaining notes are on the crystal's structure and ground state.", "A real form can lie above another if it is made at high pressure or temperature. DFT can also misrank two forms, as r²SCAN puts rutile above anatase, and hcp Co above bcc."], "caution": "The crystal's structure or ground state is in some doubt; see the notes after the results.", "structure": {"cell": {"a": 4.265, "c": 29.464}, "sites": [["In", "6c", 0, 0, 0.3998], ["Te", "3a", 0, 0, 0], ["Te", "6c", 0, 0, 0.2163]], "relaxed_in": "r²SCAN+rVV10", "starting_structure": "a calculated one from the Materials Project"}, "values": {"barrier_eV": null}, "ground_state": {"method": "r²SCAN+rVV10", "program": "dft", "energy_above_hull_meV_per_atom": 50, "magnetic_order": "none"}, "notes_on_the_results": {"notes": ["No barrier is given, since the perfect crystal is unstable in the learned potential PET-MAD: relaxed from small random shifts, its atoms end up to 0.4 Å from their sites, and its energy falls by 11 meV per atom, which is too far for the search to follow hops between those sites. That rests on structures that the potential relaxed and DFT didn't.", "The remaining notes are on the crystal's structure and ground state.", "The crystal lies 50 meV per atom above another structure of this formula, one from our own calculations in space group Cc."]}, "run_times": {"this_property": ["The learned potential PET-MAD, relaxations and nudged elastic bands for an interstitial's hops, unfinished (81 atoms): 44 s on 16 vCPUs (AMD EPYC)."]}}